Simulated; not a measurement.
{"formula": "K2BaBe2H8", "space_group": "R-3m", "property": "refractive index and optical absorption", "method": {"name": "r²SCAN by independent particles, moved to HSE06's gap, without excitons, local fields, phonons or spin–orbit coupling", "program": "dft", "known_error": "In our tests on 54 crystals with direct gaps over 1.2 eV, it missed the refractive index measured below the gap by 3% on average, while Abbe numbers were about a quarter too high, and absorption near the edge was often only half the measured."}, "notes": ["The remaining notes are on the crystal's structure and ground state.", "The gap in r²SCAN is typically 20 to 30% too narrow, by our tests."], "values": {"refractive_index_at_long_wavelengths": 1.74, "electronic_permittivity": 3.01, "refractive_index_at_589_nm": 1.77, "refractive_index_at_589_nm_by_polarisation": {"across c": 1.78, "along c": 1.76}, "birefringence_at_long_wavelengths": 0.01, "birefringence_at_589_nm": 0.013, "abbe_number": 27, "onset_of_direct_absorption_at_1_per_μm_eV": 5.46, "onset_above_band_gap_eV": 0.33, "onset_of_direct_absorption_at_10_per_μm_eV": 5.49, "direct_absorption_at_589_nm_per_μm": 0, "efficiency_of_an_ideal_solar_cell_0.5_μm_thick_by_direct_absorption_percent": 0.0}, "structure": {"cell": {"a": 5.239, "c": 21.865}, "sites": [["K", "6c", 0, 0, 0.2042], ["Ba", "3a", 0, 0, 0], ["Be", "6c", 0, 0, 0.4082], ["H", "6c", 0, 0, 0.3407], ["H", "18h", 0.1509, 0.8491, 0.5702]], "relaxed_in": "r²SCAN", "starting_structure": "a calculated one, made by putting other elements into a structure from the Materials Project or the Crystallography Open Database and relaxing it with the learned potential PET-OMat"}, "ground_state": {"method": "r²SCAN", "program": "dft", "energy_above_hull_meV_per_atom": 13, "magnetic_order": "none"}, "notes_on_the_results": {"notes": ["Every transition is moved up by 0.64 eV, which makes the least direct gap 5.46 eV, as in HSE06. The band gap in HSE06 is 5.13 eV, and without phonons nothing is absorbed between the two.", "The transition across r²SCAN's least direct gap, at Γ, is allowed: its Kane energy 2|p|²/m is 3.60 eV, as a mean over polarisations (5.4 across c and 0.00 along c). That is summed over the 2 transitions within about 0.03 eV of the lowest.", "Up to 12 eV, the mean ε₂, smoothed by 0.1 eV, has peaks of 3.8 at 6.0 eV and 5.0 at 8.7 eV.", "The onsets share the error of HSE06's gap. In our tests on crystals other than halides to which it gave 4 to 6 eV, HSE06 missed 14 measured band gaps by 0.4 eV on average, nearly always too narrow, and 28 edges of absorption by as much, either way."]}, "run_times": {"this_property": ["HSE06 single point with band energies (13 atoms, 36 k-points, bands at 3 k-points): 10 s on 16 vCPUs (AMD EPYC).", "r²SCAN single point with independent-particle optics (13 atoms, 108 k-points, 64 bands, k·p interpolation between the k-points): 21 s on 4 vCPUs (AMD EPYC).", "r²SCAN single point with independent-particle optics (13 atoms, 108 k-points, 1 k-point for the optics, 30 empty bands): 7 s on 4 vCPUs (AMD EPYC).", "Together these used 4.5 vCPU-minutes."]}}